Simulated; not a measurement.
{"formula": "C16H13N3O", "space_group": "Pc", "property": "electric field gradients and quadrupole couplings", "method": {"name": "r²SCAN+rVV10", "program": "dft", "known_error": "In our tests on 74 crystals, 83 quadrupole couplings of various elements lay typically 10% from the measured ones, and within 25% four times in five, though small ones can be far off."}, "notes": ["The gradients are for atoms at rest. Vzz is the tensor's principal value of largest size. A coupling is the size of eQVzz/h, for the isotope's tabulated quadrupole moment Q (Stone, IAEA, INDC(NDS)-0833, 2021). A site's number counts its element's sites in the structure's order.", "Our tests had no ²H, and no ¹⁴N in a molecule. Where water or a CH₃, NH₃ or NH₄ group turns, a measured coupling is an average, and can be far smaller.", "The remaining notes are on the crystal's structure and ground state.", "In a crystal of molecules, the gap in r²SCAN+rVV10 was typically 35 to 45% narrower than by G₀W₀ in our tests."], "caution": "Some of these results are doubtful; see the notes after them.", "structure": {"cell": {"a": 12.252, "b": 4.574, "c": 10.827, "beta": 97.31}, "sites": [["C", "2a", 0, 0.0193, 0], ["C", "2a", 0.005, 0.4638, 0.7498], ["C", "2a", 0.0444, 0.3366, 0.3443], ["C", "2a", 0.1097, 0.0859, 0.0261], ["C", "2a", 0.1576, 0.2656, 0.3752], ["C", "2a", 0.189, 0.0578, 0.465], ["C", "2a", 0.312, 0.2547, 0.2541], ["C", "2a", 0.4647, 0.3243, 0.1304], ["C", "2a", 0.4823, 0.4603, 0.0194], ["C", "2a", 0.5365, 0.1056, 0.1806], ["C", "2a", 0.571, 0.3792, 0.9591], ["C", "2a", 0.6243, 0.0247, 0.1185], ["C", "2a", 0.6425, 0.1598, 0.0078], ["C", "2a", 0.8229, 0.4403, 0.2969], ["C", "2a", 0.8941, 0.4144, 0.7248], ["C", "2a", 0.9651, 0.1946, 0.4098], ["H", "2a", 0.0617, 0.3513, 0.6968], ["H", "2a", 0.1362, 0.2526, 0.0943], ["H", "2a", 0.2356, 0.3715, 0.8037], ["H", "2a", 0.2753, 0.0041, 0.4882], ["H", "2a", 0.3642, 0.3539, 0.6928], ["H", "2a", 0.4272, 0.3665, 0.4822], ["H", "2a", 0.5241, 0.0027, 0.2678], ["H", "2a", 0.584, 0.4907, 0.8738], ["H", "2a", 0.6792, 0.1467, 0.6574], ["H", "2a", 0.7112, 0.0913, 0.9604], ["H", "2a", 0.7348, 0.4788, 0.279], ["H", "2a", 0.861, 0.2679, 0.6507], ["H", "2a", 0.9382, 0.1314, 0.0457], ["O", "2a", 0.3166, 0.0157, 0.7562], ["N", "2a", 0.2363, 0.4066, 0.3118], ["N", "2a", 0.3777, 0.4258, 0.1923], ["N", "2a", 0.8556, 0.2526, 0.386]], "relaxed_in": "r²SCAN+rVV10", "starting_structure": "a measured one from the Crystallography Open Database"}, "values": {"sites": {"C1": {"Vzz_1e21_V_per_m2": 2.69, "asymmetry": 0.3}, "C2": {"Vzz_1e21_V_per_m2": 3.48, "asymmetry": 0.2}, "C3": {"Vzz_1e21_V_per_m2": 2.41, "asymmetry": 0.17}, "C4": {"Vzz_1e21_V_per_m2": 3.09, "asymmetry": 0.2}, "C5": {"Vzz_1e21_V_per_m2": -2.76, "asymmetry": 0.08}, "C6": {"Vzz_1e21_V_per_m2": 2.61, "asymmetry": 0.07}, "C7": {"Vzz_1e21_V_per_m2": 2.32, "asymmetry": 0.39}, "C8": {"Vzz_1e21_V_per_m2": -3.01, "asymmetry": 0.03}, "C9": {"Vzz_1e21_V_per_m2": 2.35, "asymmetry": 0.33}, "C10": {"Vzz_1e21_V_per_m2": 2.48, "asymmetry": 0.23}, "C11": {"Vzz_1e21_V_per_m2": 2.98, "asymmetry": 0.16}, "C12": {"Vzz_1e21_V_per_m2": 2.99, "asymmetry": 0.17}, "C13": {"Vzz_1e21_V_per_m2": 2.92, "asymmetry": 0.03}, "C14": {"Vzz_1e21_V_per_m2": 3.29, "asymmetry": 0.36}, "C15": {"Vzz_1e21_V_per_m2": 2.95, "asymmetry": 0.14}, "C16": {"Vzz_1e21_V_per_m2": 2.51, "asymmetry": 0.76}, "H1": {"Vzz_1e21_V_per_m2": 2.82, "asymmetry": 0.05, "isotope": "2H", "quadrupole_coupling_size_MHz": 0.195, "highest_NQR_line_MHz": 0.148}, "H2": {"Vzz_1e21_V_per_m2": 2.9, "asymmetry": 0.06, "isotope": "2H", "quadrupole_coupling_size_MHz": 0.2, "highest_NQR_line_MHz": 0.153}, "H3": {"Vzz_1e21_V_per_m2": 3.21, "asymmetry": 0.22, "isotope": "2H", "quadrupole_coupling_size_MHz": 0.222, "highest_NQR_line_MHz": 0.178}, "H4": {"Vzz_1e21_V_per_m2": 2.87, "asymmetry": 0.07, "isotope": "2H", "quadrupole_coupling_size_MHz": 0.198, "highest_NQR_line_MHz": 0.152}, "H5": {"Vzz_1e21_V_per_m2": 3.02, "asymmetry": 0.24, "isotope": "2H", "quadrupole_coupling_size_MHz": 0.209, "highest_NQR_line_MHz": 0.169}, "H6": {"Vzz_1e21_V_per_m2": 2.91, "asymmetry": 0.08, "isotope": "2H", "quadrupole_coupling_size_MHz": 0.201, "highest_NQR_line_MHz": 0.155}, "H7": {"Vzz_1e21_V_per_m2": 2.85, "asymmetry": 0.07, "isotope": "2H", "quadrupole_coupling_size_MHz": 0.197, "highest_NQR_line_MHz": 0.151}, "H8": {"Vzz_1e21_V_per_m2": 2.88, "asymmetry": 0.07, "isotope": "2H", "quadrupole_coupling_size_MHz": 0.199, "highest_NQR_line_MHz": 0.153}, "H9": {"Vzz_1e21_V_per_m2": 2.95, "asymmetry": 0.06, "isotope": "2H", "quadrupole_coupling_size_MHz": 0.204, "highest_NQR_line_MHz": 0.156}, "H10": {"Vzz_1e21_V_per_m2": 2.75, "asymmetry": 0.07, "isotope": "2H", "quadrupole_coupling_size_MHz": 0.19, "highest_NQR_line_MHz": 0.146}, "H11": {"Vzz_1e21_V_per_m2": 2.82, "asymmetry": 0.08, "isotope": "2H", "quadrupole_coupling_size_MHz": 0.195, "highest_NQR_line_MHz": 0.15}, "H12": {"Vzz_1e21_V_per_m2": 2.86, "asymmetry": 0.07, "isotope": "2H", "quadrupole_coupling_size_MHz": 0.197, "highest_NQR_line_MHz": 0.152}, "H13": {"Vzz_1e21_V_per_m2": 2.86, "asymmetry": 0.05, "isotope": "2H", "quadrupole_coupling_size_MHz": 0.198, "highest_NQR_line_MHz": 0.151}, "O": {"Vzz_1e21_V_per_m2": -12.6, "asymmetry": 0.82, "isotope": "17O", "quadrupole_coupling_size_MHz": 7.83, "highest_NQR_line_MHz": 2.13}, "N1": {"Vzz_1e21_V_per_m2": -9.33, "asymmetry": 0.27, "Vzz_axis": "at 88° to the line to its nearest atom, an H", "isotope": "14N", "quadrupole_coupling_size_MHz": 4.61, "highest_NQR_line_MHz": 3.77}, "N2": {"Vzz_1e21_V_per_m2": -8.43, "asymmetry": 0.36, "Vzz_axis": "at 90° to the line to its nearest atom, an H", "isotope": "14N", "quadrupole_coupling_size_MHz": 4.17, "highest_NQR_line_MHz": 3.5}, "N3": {"Vzz_1e21_V_per_m2": -9.54, "asymmetry": 0.29, "Vzz_axis": "at 55° to its shortest bond (to C)", "isotope": "14N", "quadrupole_coupling_size_MHz": 4.71, "highest_NQR_line_MHz": 3.87}}}, "ground_state": {"method": "r²SCAN+rVV10", "program": "dft", "energy_above_hull_meV_per_atom": 173, "magnetic_order": "none"}, "notes_on_the_results": {"notes": ["By Löwdin's projections, N1's p orbital along the axis of Vzz holds 1.66 electrons, and the two across it 1.23 each on average; N2's p orbital along the axis of Vzz holds 1.64 electrons, and the two across it 1.24 each on average; N3's p orbital along the axis of Vzz holds 1.62 electrons, and the two across it 1.14 each on average. These counts move charge from anions to cations, so they compare only between sites with like neighbours, and to about 0.03 electron. In our tests such counts followed large changes of a gradient, but not always those of about 10%.", "Where the asymmetry is near 1, Vzz's sign and axis say little.", "The remaining notes are on the crystal's structure and ground state.", "Its volume ends 7% smaller than in the measured structure from which it began. The calculation leaves out thermal and zero-point expansion."]}, "run_times": {"this_property": ["r²SCAN+rVV10 single point with electric field gradients (66 atoms, 72 k-points): 42 s on 16 vCPUs (Intel Xeon).", "r²SCAN+rVV10 single point (66 atoms, 72 k-points): 74 s on 16 vCPUs (Intel Xeon).", "Together these used 31 vCPU-minutes."]}}